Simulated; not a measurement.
{"formula": "La8Au2Al", "space_group": "Imm2", "property": "optical response and colour of a metal", "method": {"name": "r²SCAN", "program": "dft", "known_error": "In our tests on 21 metals, its reflectance near 633 nm missed the measured one by 4 percentage points in the median, but by 19 to 28 in copper, TiN and AuAl₂, and in an earlier test by 38 in VN."}, "notes": ["The spectrum is that of independent particles, without local fields or spin–orbit coupling. The free electrons' damping isn't calculated, but taken as 0.1 eV. The transitions between bands are smeared by 0.1 eV, and their lifetimes, which would smooth peaks and dips, are left out.", "A reflectance is a flat surface's at normal incidence, and the colour is that of its mirror reflection in daylight. They and ε are means over polarisations. The film is free-standing and has that mean ε, and the sunlight is AM1.5G. The sphere is far smaller than the wavelength, and a value for a range is a mean over photon energy.", "r²SCAN misplaces the f levels of La, so the transitions from or to them are unreliable.", "The lowest plasmon is taken as the first energy at which ε₁ rises through zero with an ε₂ under 2, or under 5 if that zero is sharp. The strongest peak of energy loss can lie far higher. Over 8 eV ε₁ often grazes zero, so the plasmon can be many eV wide, and another zero could have counted. Its energy hasn't been tested against measurement."], "structure": {"cell": {"a": 5.367, "b": 18.519, "c": 6.983}, "sites": [["La", "2a", 0, 0, 0], ["La", "2b", 0, 0.5, 0.2428], ["La", "4d", 0, 0.1679, 0.6174], ["La", "4d", 0, 0.2157, 0.0649], ["La", "4d", 0, 0.4024, 0.7798], ["Au", "4d", 0, 0.342, 0.3663], ["Al", "2a", 0, 0, 0.4641]], "relaxed_in": "r²SCAN", "starting_structure": "a calculated one from the Alexandria database"}, "values": {"unscreened_plasma_energy_of_free_electrons_eV": 1.82, "least_unscreened_plasma_energy_over_polarisations_eV": 1.72, "polarisation_of_plasmon_and_onset": "along b", "lowest_plasmon_eV": 11.02, "interband_onset_eV": null, "reflectance_percent": {"450 nm": 62, "550 nm": 67, "633 nm": 68, "650 nm": 68}, "permittivity_at_633_nm": {"ε1": -13, "ε2": 24}, "interband_ε2": {"0.5 eV": 84, "0.75 eV": 56, "1 eV": 46, "1.25 eV": 40, "1.5 eV": 34, "2 eV": 23, "3 eV": 8.8, "5 eV": 5.4}, "plasmonic_quality_−ε1/ε2_at_633_nm": 0.53, "colour_CIELAB": {"L*": 86, "a*": -1, "b*": 4, "C*": 4}, "sunlight_absorbed_by_an_opaque_piece_percent": 34, "daylight_through_a_10_nm_film_percent": 22, "width_of_hyperbolic_range_eV": 0.0, "absorption_of_a_small_sphere_in_water_um2_per_um3": {"400 to 700 nm": 18, "700 to 1350 nm": 3.9}, "mean_interband_ε2_from_800_to_2500_nm": 49}, "ground_state": {"method": "r²SCAN", "program": "dft", "energy_above_hull_meV_per_atom": 47, "magnetic_order": "none"}, "notes_on_the_results": {"notes": ["The free electrons' plasma energy is 1.82 eV (1.7 along a, 1.9 along b and 1.8 along c). The plasmon is given for light polarised along b, where the crystal conducts best. With the transitions between bands, the lowest plasmon lies at 11.02 eV, where that polarisation's ε₁ rises through zero and ε₂, with the free electrons' part, is 0.64.", "For light polarised along b, the ε₂ of the transitions between bands is already over 1 at 0.3 eV, the lowest energy that is looked at, so no onset is given. A clear window, in which it stays under 1 just above the plasmon, is looked for only where the plasmon lies under 5 eV.", "At 633 nm, depending on the polarisation, it reflects 67% along a, 70% along b and 68% along c, a contrast of 2 points by the unrounded values.", "The absorption of a small sphere of it in water has no strong, clear peak between 0.5 and 5 eV, but rises to 84 μm² per μm³ by 5 eV. The sphere's plasmon needs ε₁ near −3.5 and a small ε₂.", "From 0.64 eV to 1.37 eV, ε₁ is negative for one polarisation and positive for another, and that is the widest of several such stretches. But to count as hyperbolic it has to be larger in size than ε₂ in both, and no such range is 0.05 eV wide. Within that stretch it comes nearest at 1.10 eV, where ε is 6.0 + 42i along a, −6.2 + 44i along b and −3.1 + 49i along c.", "The remaining notes are on the crystal's structure and ground state.", "The crystal's relaxation began in space group Cm with 11 atoms in the primitive cell, and ended within 0.03 Å of the higher symmetry of space group Imm2."]}, "run_times": {"this_property": ["r²SCAN single point with independent-particle optics (11 atoms, 200 k-points, 100-point k-mesh for the optics, 254 bands, k·p interpolation between the k-points): 98 s on 16 vCPUs (AMD EPYC)."]}}